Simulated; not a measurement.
{"series": "Li through openings in monolayer 1H-WS₂", "what_changes": "the opening", "about": "These values are gathered from the members' own records, and the series may have further members that aren't given here. A pair of members is compared in the methods that have both. The methods disagree on it if two put it in opposite orders, each by more than any stated margin, and it's otherwise too close to tell if one is within that margin. Signs are counted likewise. A percentage is null where the mean size is within the margin. Agreement between methods doesn't show that they're right.", "quantities": [{"quantity": "the barrier for one neutral atom to pass through, from where it lands on the upper face (0 where it falls into the opening; a low one can hide a deep trap, as it leaves out the energy to get away), in eV", "methods_and_checks": ["Plane-wave PAW DFT in our DFT code, on a neutral, free-standing sheet. r²SCAN+rVV10 (in TaS₂ and NbS₂, rev-vdW-DF2) relaxed the minima and paths, which the learned potential PET-MAD-S 1.6 proposed, and the other functionals are single points at its structures. The barriers are unchecked, as we found no measured one for a metal's passage through a known opening. Against related measurements, mostly on supported sheets or bulk crystals, r²SCAN+rVV10 missed two of our marks. Taking a top under the free atom's energy plus 0.3 eV as passable, it gave 4 of 5 reported outcomes (3 of them inferred with DFT's help), but not the only one that was blocked, Au at bilayer silica. For K on graphene it gave a binding 46% (0.46 eV) stronger, and a height just over 7% lower, than those on graphite, against marks of 25% and 7%. It met our marks on 6 bond lengths in graphene's holes (1.2% off on average; 4 are EXAFS fits of N-doped carbon powders) and on adatoms' sites and magnetism (5 of 6 right, but not Co's site). The search can miss a lower path or minimum. A second one, with other random starts and twice the effort, moved 5 of 58 random cases' barriers by over 0.1 eV: one down by 0.4 eV (53%), and four up by 8 to 14%. Another learned potential led DFT to a barrier over 0.1 eV lower in 2 of 27 (by 4 to 5%), and to such a deeper minimum in 1 of 28 (by 7% of its binding). Cells about twice as large moved 10 barriers by 0.05 eV on average (1.5% of their mean, but 45% of the smallest), and their binding energies by up to 7%, though the cases that depend most on the k-mesh weren't among them. In 4 cases VASP, on the same structures, differed by up to 0.02 eV in the barrier (at most 8%) and up to 0.13 eV in the binding energy (29% of that one)."], "members": [{"member": "O in place of one S of the upper face", "r²SCAN+rVV10": 5.4, "HSE06+rVV10": 5.23, "rev-vdW-DF2": 5.47, "RPBE": 5.36}, {"member": "no defect", "r²SCAN+rVV10": 4.67, "HSE06+rVV10": 4.49, "rev-vdW-DF2": 4.75, "RPBE": 4.69}, {"member": "one S vacancy in the upper face", "note": "The path crosses the sheet about 3.6 Å from the defect's middle, and so beside the opening.", "r²SCAN+rVV10": 5.38, "HSE06+rVV10": 5.34, "rev-vdW-DF2": 5.33, "RPBE": 5.42}, {"member": "one W vacancy", "note": "A trap lies on the path, out of which the atom has to climb about 0.8 eV in r²SCAN+rVV10, more than the barrier from above. A negative barrier means that those single points put the top's structure under the landing's, so that they show no barrier at that structure. In r²SCAN+rVV10 the opening holds the atom 2.9 eV more tightly than the perfect sheet does, so getting away costs more than passing.", "r²SCAN+rVV10": 0.04, "HSE06+rVV10": -0.03, "rev-vdW-DF2": 0.04, "RPBE": 0.03}, {"member": "two S vacancies, one in each face and as close as they can be", "note": "The path crosses the sheet about 3.6 Å from the defect's middle, and so beside the opening.", "r²SCAN+rVV10": 5.1, "HSE06+rVV10": 5.1, "rev-vdW-DF2": 4.98, "RPBE": 5.08}, {"member": "two neighbouring S vacancies in the upper face", "r²SCAN+rVV10": 5.33, "HSE06+rVV10": 5.4, "rev-vdW-DF2": 5.15, "RPBE": 5.25}, {"member": "a vacancy of one W and three of its S neighbours (cut from the upper face)", "note": "In r²SCAN+rVV10 the opening holds the atom 1.3 eV more tightly than the perfect sheet does, so getting away costs more than passing.", "r²SCAN+rVV10": 0.29, "HSE06+rVV10": 0.3, "rev-vdW-DF2": 0.25, "RPBE": 0.2}, {"member": "two neighbouring empty S columns", "note": "The top is a crossing of two electronic states, and not a smooth saddle. Other functionals would put that crossing elsewhere, so their single points there are probably too low.", "r²SCAN+rVV10": 3.11, "HSE06+rVV10": 3.12, "rev-vdW-DF2": 3.25, "RPBE": 3.28}, {"member": "a vacancy of one W and all its six S neighbours", "note": "In r²SCAN+rVV10 the opening holds the atom 2.2 eV more tightly than the perfect sheet does, so getting away costs more than passing. ", "r²SCAN+rVV10": 0.02, "HSE06+rVV10": 0.01, "rev-vdW-DF2": 0.01, "RPBE": 0.02}], "agreement": {"margin": 0.1, "all methods": {"on_each_member's_sign": {"agree": 7, "disagree": 0, "too_close_to_tell": 2}, "on_each_pair's_order": {"agree": 32, "disagree": 2, "too_close_to_tell": 2}}, "HSE06+rVV10 against r²SCAN+rVV10": {"on_each_member's_sign": {"agree": 7, "disagree": 0, "too_close_to_tell": 2}, "on_each_pair's_order": {"agree": 32, "disagree": 0, "too_close_to_tell": 4}, "mean_difference": -0.0422, "mean_absolute_difference_as_percent_of_the_mean_size": 1.9, "mean_absolute_difference_in_changes_between_members_as_percent_of_their_mean_size": 3.5}, "rev-vdW-DF2 against r²SCAN+rVV10": {"on_each_member's_sign": {"agree": 7, "disagree": 0, "too_close_to_tell": 2}, "on_each_pair's_order": {"agree": 32, "disagree": 0, "too_close_to_tell": 4}, "mean_difference": -0.0122, "mean_absolute_difference_as_percent_of_the_mean_size": 2.4, "mean_absolute_difference_in_changes_between_members_as_percent_of_their_mean_size": 4.4}, "RPBE against r²SCAN+rVV10": {"on_each_member's_sign": {"agree": 7, "disagree": 0, "too_close_to_tell": 2}, "on_each_pair's_order": {"agree": 32, "disagree": 0, "too_close_to_tell": 4}, "mean_difference": -0.00111, "mean_absolute_difference_as_percent_of_the_mean_size": 1.6, "mean_absolute_difference_in_changes_between_members_as_percent_of_their_mean_size": 3.1}}}, {"quantity": "the atom's binding energy in the deepest minimum that was found at the opening with the sheet's atoms in their places, from the free atom (positive where it binds), in eV", "methods_and_checks": ["Plane-wave PAW DFT in our DFT code, on a neutral, free-standing sheet. r²SCAN+rVV10 (in TaS₂ and NbS₂, rev-vdW-DF2) relaxed the minima and paths, which the learned potential PET-MAD-S 1.6 proposed, and the other functionals are single points at its structures. The barriers are unchecked, as we found no measured one for a metal's passage through a known opening. Against related measurements, mostly on supported sheets or bulk crystals, r²SCAN+rVV10 missed two of our marks. Taking a top under the free atom's energy plus 0.3 eV as passable, it gave 4 of 5 reported outcomes (3 of them inferred with DFT's help), but not the only one that was blocked, Au at bilayer silica. For K on graphene it gave a binding 46% (0.46 eV) stronger, and a height just over 7% lower, than those on graphite, against marks of 25% and 7%. It met our marks on 6 bond lengths in graphene's holes (1.2% off on average; 4 are EXAFS fits of N-doped carbon powders) and on adatoms' sites and magnetism (5 of 6 right, but not Co's site). The search can miss a lower path or minimum. A second one, with other random starts and twice the effort, moved 5 of 58 random cases' barriers by over 0.1 eV: one down by 0.4 eV (53%), and four up by 8 to 14%. Another learned potential led DFT to a barrier over 0.1 eV lower in 2 of 27 (by 4 to 5%), and to such a deeper minimum in 1 of 28 (by 7% of its binding). Cells about twice as large moved 10 barriers by 0.05 eV on average (1.5% of their mean, but 45% of the smallest), and their binding energies by up to 7%, though the cases that depend most on the k-mesh weren't among them. In 4 cases VASP, on the same structures, differed by up to 0.02 eV in the barrier (at most 8%) and up to 0.13 eV in the binding energy (29% of that one)."], "members": [{"member": "O in place of one S of the upper face", "r²SCAN+rVV10": 1.84, "HSE06+rVV10": 1.81, "rev-vdW-DF2": 1.67, "RPBE": 1.29}, {"member": "no defect", "r²SCAN+rVV10": 1.45, "HSE06+rVV10": 1.42, "rev-vdW-DF2": 1.29, "RPBE": 0.95}, {"member": "one S vacancy in the upper face", "note": "The path crosses the sheet about 3.6 Å from the defect's middle, and so beside the opening.", "r²SCAN+rVV10": 2.44, "HSE06+rVV10": 2.51, "rev-vdW-DF2": 2.26, "RPBE": 2.01}, {"member": "one W vacancy", "r²SCAN+rVV10": 4.37, "HSE06+rVV10": 4.59, "rev-vdW-DF2": 4.11, "RPBE": 3.86}, {"member": "two S vacancies, one in each face and as close as they can be", "note": "The path crosses the sheet about 3.6 Å from the defect's middle, and so beside the opening.", "r²SCAN+rVV10": 2.38, "HSE06+rVV10": 2.45, "rev-vdW-DF2": 2.21, "RPBE": 1.95}, {"member": "two neighbouring S vacancies in the upper face", "r²SCAN+rVV10": 2.49, "HSE06+rVV10": 2.55, "rev-vdW-DF2": 2.33, "RPBE": 2.08}, {"member": "a vacancy of one W and three of its S neighbours (cut from the upper face)", "r²SCAN+rVV10": 2.74, "HSE06+rVV10": 2.75, "rev-vdW-DF2": 2.63, "RPBE": 2.41}, {"member": "two neighbouring empty S columns", "note": "The top is a crossing of two electronic states, and not a smooth saddle. Other functionals would put that crossing elsewhere, so their single points there are probably too low.", "r²SCAN+rVV10": 2.77, "HSE06+rVV10": 2.89, "rev-vdW-DF2": 2.59, "RPBE": 2.33}, {"member": "a vacancy of one W and all its six S neighbours", "r²SCAN+rVV10": 3.65, "HSE06+rVV10": 3.67, "rev-vdW-DF2": 3.48, "RPBE": 3.34}], "agreement": {"margin": 0.1, "all methods": {"on_each_member's_sign": {"agree": 9, "disagree": 0}, "on_each_pair's_order": {"agree": 32, "disagree": 0, "too_close_to_tell": 4}}, "HSE06+rVV10 against r²SCAN+rVV10": {"on_each_member's_sign": {"agree": 9, "disagree": 0}, "on_each_pair's_order": {"agree": 32, "disagree": 0, "too_close_to_tell": 4}, "mean_difference": 0.0567, "mean_absolute_difference_as_percent_of_the_mean_size": 2.6, "mean_absolute_difference_in_changes_between_members_as_percent_of_their_mean_size": 8.9}, "rev-vdW-DF2 against r²SCAN+rVV10": {"on_each_member's_sign": {"agree": 9, "disagree": 0}, "on_each_pair's_order": {"agree": 33, "disagree": 0, "too_close_to_tell": 3}, "mean_difference": -0.173, "mean_absolute_difference_as_percent_of_the_mean_size": 6.5, "mean_absolute_difference_in_changes_between_members_as_percent_of_their_mean_size": 3.8}, "RPBE against r²SCAN+rVV10": {"on_each_member's_sign": {"agree": 9, "disagree": 0}, "on_each_pair's_order": {"agree": 33, "disagree": 0, "too_close_to_tell": 3}, "mean_difference": -0.434, "mean_absolute_difference_as_percent_of_the_mean_size": 16.2, "mean_absolute_difference_in_changes_between_members_as_percent_of_their_mean_size": 9.3}}}]}